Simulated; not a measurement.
{"material": "amorphous Hf₀.₉P₀.₁O₂.₀₅ on 3C-SiC", "family": "amorphous insulators on silicon, germanium and other cubic channels", "design": {"channel": "3C-SiC", "host": "Hf", "guest": "P", "share": 0.1, "nitrogen": 0}, "what": "one cell of amorphous Hf₀.₉P₀.₁O₂.₀₅", "formula": "Hf32O74P4", "method": "Quenched from the melt with the learned potential PET-MAD, which also gave the vibrations, and relaxed with its cell in r²SCAN (our DFT code). The gap with vibrations is from one snapshot, so its difference from the gap at rest is noisy. A gap is at Γ. It passes over one filled level for every 20 anions, and up to as many empty ones that are spread over fewer than ten atoms. The optical permittivity is from r²SCAN in VASP.", "check_against_measurements": {"summary": "This method failed its check, against internal photoemission from one group on 12 channels and photoemission from seven groups on silicon. Between channels, a change in the insulator's conduction edge over the channel's valence edge was 0.68 eV off (root mean square), where 0.5 was allowed and predicting no change gives 0.70. A change of insulator was 0.69 eV off for electrons, against 0.64, and 0.87 for holes, against 0.92. Without silica, both were about twice as far off as predicting no change. Against internal photoemission, the conduction edges of insulators other than silica lay 0.5 eV too low on silicon, on average, and 0.5 eV too high on germanium. Barriers for holes were 0.7 eV too high on average, and Al₂O₃'s and HfO₂'s on silicon 0.9 to 2.3 eV too high. Nine of the alloy channels weren't compared, SiGe among them. The channel's gap, which the barrier for electrons subtracts, is unchecked, as are the density, the permittivity and the bonds.", "properties": {}}, "caveats": ["By our own rule, a cell is partly crystallised if its cations' strongest Bragg peak is over half a perfect crystal's. Glassy ones have 0.15 to 0.4 of it, and some lie between.", "The hybrid's gaps of these glasses can miss those of real films by about 2 eV either way. Silica's is 9.9 eV against a measured 8.9 (Afanas'ev and Stesmans, 2000)."], "quench_ps": 13.8, "partly_crystallised": false, "density_g_cm3": 7.964, "optical_permittivity_zz": 3.787, "gap_ev": {"r2scan": 4.737, "hse06": 5.866, "dielectric_dependent_pbe0": 6.772, "dielectric_dependent_pbe0_with_vibrations": 6.564}, "cations": {"Hf": {"anions_around": 6.375, "median_bond_angstrom": 2.101}, "P": {"anions_around": 4.0, "median_bond_angstrom": 1.54}}, "largest_force_left_ev_angstrom": 0.027, "structure_from_learned_potential": {"lattice_angstrom": [[11.371, 0.0, 0.0], [0.0, 11.371, 0.0], [0.0, 0.0, 11.371]], "sites_fractional": [["O", 0.9185, 0.8711, 0.7042], ["O", 0.5184, 0.6079, 0.7747], ["O", 0.4699, 0.0722, 0.1328], ["O", 0.5126, 0.9041, 0.2655], ["O", 0.329, 0.9587, 0.9547], ["Hf", 0.8448, 0.0294, 0.5861], ["O", 0.0902, 0.3564, 0.3002], ["O", 0.0824, 0.3416, 0.7769], ["O", 0.6884, 0.475, 0.2768], ["P", 0.0264, 0.2747, 0.3912], ["O", 0.5951, 0.2444, 0.9576], ["Hf", 0.044, 0.5104, 0.8679], ["O", 0.5106, 0.8985, 0.5009], ["O", 0.3999, 0.0861, 0.329], ["Hf", 0.3445, 0.8304, 0.5267], ["O", 0.8381, 0.7404, 0.0953], ["Hf", 0.3305, 0.6087, 0.7354], ["Hf", 0.284, 0.1343, 0.4471], ["Hf", 0.0455, 0.5197, 0.3799], ["Hf", 0.2447, 0.3231, 0.8708], ["Hf", 0.6255, 0.5623, 0.4182], ["O", 0.5843, 0.2351, 0.6441], ["O", 0.2223, 0.5045, 0.8225], ["Hf", 0.4959, 0.0961, 0.9623], ["O", 0.1127, 0.3902, 0.9923], ["O", 0.8796, 0.4409, 0.7617], ["O", 0.5346, 0.4084, 0.4807], ["O", 0.3252, 0.4582, 0.2578], ["O", 0.3363, 0.4045, 0.0231], ["O", 0.9403, 0.0159, 0.4433], ["O", 0.4152, 0.1297, 0.5605], ["Hf", 0.2075, 0.0624, 0.0617], ["O", 0.7575, 0.3154, 0.1392], ["O", 0.9335, 0.6191, 0.2845], ["O", 0.4634, 0.6034, 0.3675], ["O", 0.5428, 0.3549, 0.1608], ["Hf", 0.8849, 0.7575, 0.3969], ["Hf", 0.9265, 0.0406, 0.2731], ["Hf", 0.6833, 0.2857, 0.5095], ["O", 0.8602, 0.2252, 0.8859], ["O", 0.9253, 0.2167, 0.3252], ["O", 0.7576, 0.9482, 0.2544], ["O", 0.292, 0.7761, 0.3637], ["O", 0.6268, 0.5214, 0.9866], ["O", 0.1361, 0.112, 0.8965], ["Hf", 0.0055, 0.6704, 0.1215], ["O", 0.7015, 0.7205, 0.3668], ["Hf", 0.758, 0.8532, 0.7948], ["O", 0.3025, 0.9467, 0.1909], ["O", 0.2809, 0.2085, 0.7247], ["O", 0.011, 0.6296, 0.7258], ["O", 0.3144, 0.3045, 0.4753], ["O", 0.0977, 0.0283, 0.2304], ["Hf", 0.7721, 0.9084, 0.0737], ["Hf", 0.2931, 0.0369, 0.7913], ["O", 0.1544, 0.7605, 0.1848], ["P", 0.5603, 0.6883, 0.6766], ["Hf", 0.417, 0.3004, 0.6448], ["Hf", 0.2914, 0.6398, 0.2464], ["O", 0.2304, 0.9647, 0.465], ["O", 0.9145, 0.5538, 0.9948], ["O", 0.1076, 0.6646, 0.9709], ["Hf", 0.0682, 0.7759, 0.6465], ["Hf", 0.2059, 0.3819, 0.1452], ["O", 0.2036, 0.5623, 0.4261], ["P", 0.423, 0.9963, 0.2314], ["O", 0.595, 0.812, 0.7148], ["O", 0.1071, 0.9156, 0.0024], ["O", 0.3563, 0.6911, 0.0992], ["Hf", 0.5431, 0.0256, 0.6302], ["Hf", 0.6516, 0.9026, 0.3932], ["O", 0.7869, 0.8625, 0.5094], ["O", 0.7525, 0.4491, 0.5309], ["Hf", 0.1435, 0.8792, 0.3218], ["O", 0.3659, 0.9365, 0.6662], ["O", 0.869, 0.0713, 0.1014], ["O", 0.867, 0.925, 0.9209], ["Hf", 0.7634, 0.1877, 0.0168], ["Hf", 0.7553, 0.6325, 0.968], ["O", 0.6748, 0.0626, 0.4909], ["Hf", 0.836, 0.5635, 0.6502], ["Hf", 0.3614, 0.4674, 0.4369], ["Hf", 0.2466, 0.7829, 0.9968], ["O", 0.9877, 0.3727, 0.4779], ["O", 0.4796, 0.0631, 0.7945], ["O", 0.6594, 0.6339, 0.599], ["O", 0.2344, 0.7178, 0.6234], ["Hf", 0.0209, 0.9824, 0.8501], ["O", 0.6812, 0.8009, 0.9533], ["O", 0.9651, 0.8518, 0.2677], ["Hf", 0.5061, 0.3973, 0.9817], ["O", 0.4511, 0.6942, 0.596], ["O", 0.6616, 0.2631, 0.3295], ["O", 0.4251, 0.3652, 0.8177], ["O", 0.1462, 0.9111, 0.7498], ["Hf", 0.9321, 0.266, 0.7358], ["O", 0.0532, 0.8007, 0.47], ["O", 0.3366, 0.1774, 0.9507], ["O", 0.7825, 0.669, 0.7934], ["O", 0.109, 0.1872, 0.4473], ["O", 0.1248, 0.5461, 0.1992], ["O", 0.7103, 0.0035, 0.7146], ["O", 0.2118, 0.2109, 0.1512], ["P", 0.6593, 0.3516, 0.227], ["O", 0.6643, 0.035, 0.0025], ["O", 0.9292, 0.6171, 0.508], ["O", 0.3553, 0.4708, 0.6179], ["O", 0.8289, 0.2171, 0.5905], ["O", 0.3159, 0.7347, 0.8514], ["O", 0.9686, 0.0917, 0.713]]}, "structure_after_r2scan": {"lattice_angstrom": [[11.273, -0.154, -0.34], [-0.154, 11.319, -0.108], [-0.34, -0.108, 11.484]], "sites_fractional": [["O", 0.9212, 0.8645, 0.7123], ["O", 0.521, 0.5966, 0.7682], ["O", 0.4294, 0.087, 0.1272], ["O", 0.5113, 0.9232, 0.2495], ["O", 0.3476, 0.9573, 0.9324], ["Hf", 0.8338, 0.0334, 0.585], ["O", 0.1228, 0.3464, 0.3266], ["O", 0.0694, 0.3383, 0.7751], ["O", 0.7017, 0.4784, 0.2774], ["P", 0.0373, 0.2925, 0.4143], ["O", 0.5959, 0.2361, 0.9684], ["Hf", 0.0379, 0.509, 0.8651], ["O", 0.5065, 0.8995, 0.4998], ["O", 0.3832, 0.0767, 0.3357], ["Hf", 0.3423, 0.8226, 0.5387], ["O", 0.8385, 0.7328, 0.0967], ["Hf", 0.3273, 0.5959, 0.731], ["Hf", 0.2528, 0.1234, 0.4438], ["Hf", 0.0588, 0.5321, 0.3614], ["Hf", 0.2351, 0.3201, 0.8687], ["Hf", 0.6398, 0.5664, 0.4146], ["O", 0.5673, 0.2291, 0.6216], ["O", 0.2176, 0.4979, 0.8168], ["Hf", 0.4995, 0.0789, 0.9599], ["O", 0.1058, 0.3888, 0.9847], ["O", 0.8718, 0.4424, 0.7651], ["O", 0.542, 0.4129, 0.4631], ["O", 0.3171, 0.4673, 0.2462], ["O", 0.3293, 0.3957, 0.0253], ["O", 0.9334, 0.9953, 0.45], ["O", 0.3715, 0.1096, 0.5874], ["Hf", 0.2356, 0.07, 0.0367], ["O", 0.7649, 0.3202, 0.1434], ["O", 0.9379, 0.6437, 0.296], ["O", 0.472, 0.6023, 0.3631], ["O", 0.546, 0.3559, 0.1627], ["Hf", 0.8832, 0.7924, 0.3871], ["Hf", 0.9451, 0.0504, 0.2884], ["Hf", 0.6759, 0.2877, 0.5004], ["O", 0.8509, 0.2239, 0.8967], ["O", 0.9354, 0.2248, 0.3464], ["O", 0.7733, 0.9307, 0.2688], ["O", 0.3196, 0.7921, 0.3627], ["O", 0.6195, 0.5152, 0.9864], ["O", 0.1434, 0.116, 0.8839], ["Hf", 0.003, 0.6557, 0.1201], ["O", 0.6968, 0.7272, 0.3619], ["Hf", 0.7617, 0.8532, 0.7967], ["O", 0.2875, 0.9407, 0.1806], ["O", 0.263, 0.2165, 0.7224], ["O", 0.0126, 0.6245, 0.7251], ["O", 0.3371, 0.2847, 0.4594], ["O", 0.125, 0.054, 0.3103], ["Hf", 0.7889, 0.9056, 0.0805], ["Hf", 0.299, 0.0397, 0.7638], ["O", 0.1586, 0.7263, 0.206], ["P", 0.5595, 0.6784, 0.6735], ["Hf", 0.4012, 0.2926, 0.6463], ["Hf", 0.3269, 0.652, 0.2525], ["O", 0.2293, 0.9515, 0.4851], ["O", 0.9086, 0.5531, 0.9855], ["O", 0.1115, 0.6616, 0.9769], ["Hf", 0.0565, 0.7667, 0.6315], ["Hf", 0.1941, 0.3754, 0.1401], ["O", 0.2221, 0.5749, 0.4082], ["P", 0.4071, 0.0032, 0.2284], ["O", 0.5985, 0.8015, 0.7148], ["O", 0.1268, 0.9189, 0.992], ["O", 0.3687, 0.7068, 0.1015], ["Hf", 0.5399, 0.0336, 0.6265], ["Hf", 0.6403, 0.9039, 0.3912], ["O", 0.7708, 0.8706, 0.5139], ["O", 0.7596, 0.4525, 0.5246], ["Hf", 0.1579, 0.8736, 0.3222], ["O", 0.3905, 0.9166, 0.6813], ["O", 0.8748, 0.0753, 0.1213], ["O", 0.8759, 0.9329, 0.9274], ["Hf", 0.7652, 0.186, 0.0282], ["Hf", 0.7475, 0.6303, 0.9634], ["O", 0.6669, 0.0708, 0.4855], ["Hf", 0.8352, 0.5698, 0.6519], ["Hf", 0.3669, 0.4543, 0.4257], ["Hf", 0.2561, 0.7798, 0.9882], ["O", 0.9943, 0.4067, 0.473], ["O", 0.4874, 0.0844, 0.7896], ["O", 0.6561, 0.6273, 0.5973], ["O", 0.2252, 0.707, 0.6254], ["Hf", 0.0282, 0.978, 0.8413], ["O", 0.6876, 0.8035, 0.951], ["O", 0.9843, 0.8739, 0.2478], ["Hf", 0.4994, 0.3852, 0.9829], ["O", 0.4463, 0.6813, 0.5916], ["O", 0.6708, 0.2628, 0.3241], ["O", 0.4204, 0.3693, 0.8153], ["O", 0.1497, 0.9155, 0.7338], ["Hf", 0.914, 0.2652, 0.7472], ["O", 0.0648, 0.7931, 0.4524], ["O", 0.3487, 0.1812, 0.9415], ["O", 0.7829, 0.6693, 0.7953], ["O", 0.1037, 0.2121, 0.4988], ["O", 0.0692, 0.504, 0.1876], ["O", 0.7082, 0.0027, 0.7118], ["O", 0.1879, 0.2023, 0.1328], ["P", 0.6677, 0.3547, 0.2263], ["O", 0.6635, 0.0272, 0.0238], ["O", 0.9077, 0.674, 0.5319], ["O", 0.3463, 0.4596, 0.603], ["O", 0.8217, 0.2229, 0.591], ["O", 0.3213, 0.7205, 0.8511], ["O", 0.9552, 0.0919, 0.7202]]}, "run_times": ["r²SCAN and HSE06 on the channel's crystal in our DFT code (8 atoms): 9 s on 16 vCPUs (AMD EPYC).", "melt, quench and vibrations of the glass with PET-MAD, 6 runs (110 atoms): 2,249 to 2,726 s each on 4 vCPUs (AMD EPYC).", "r²SCAN relaxation of the glass in our DFT code, 6 runs (110 atoms): 255 to 842 s each on 16 vCPUs (AMD EPYC).", "levels of the glass in our DFT code, once with HSE06 and twice with dielectric-dependent PBE0, 6 runs (110 atoms): 584 to 987 s each on 16 vCPUs (AMD EPYC, Intel Xeon).", "melt and quench of the insulator on the channel with PET-MAD, 10 runs (226 atoms): 1,140 to 4,640 s each on 16 vCPUs (AMD EPYC).", "r²SCAN relaxation of the stack in our DFT code, 10 runs (226 atoms): 101 to 424 s each on 16 vCPUs (AMD EPYC, Intel Xeon)."]}